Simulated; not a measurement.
{"conductor": "Ru (hcp)", "space_group": "P6_3/mmc (194)", "shape": "a free-standing (0001) film", "atoms_in_the_bare_cut's_repeat": "Ru8", "nominal_thickness_nm_at_r²SCAN's_lattice": 1.71, "series": ["The (0001) films of Ru (hcp)", "Conductors' bare films of about 1.8 nm in thickness"], "about": "The ballistic conductance counts the channels that are open along the current, with the atoms at rest. It's the most that this perfect periodic structure could pass, with ideal contacts, and isn't a resistivity: a real line conducts far less once it's longer than a mean free path, and roughness can scatter its surface's states most.", "method": "Plane-wave PAW DFT in VASP, in r²SCAN, PBEsol, RPBE and PBEsol+SOC, at 450 eV, with the datasets Ru_pv, about 15 Å of vacuum and no dipole correction. The structure is r²SCAN's, and in PBEsol and RPBE it's scaled evenly to that method's own bulk volume, without being relaxed again. PBEsol+SOC adds spin–orbit coupling to PBEsol's converged potential, without further self-consistency. The self-consistent run, which gives the work function, has a Gaussian smearing of 0.06 eV, and k-points that span 60 Å or more. In its fixed potential we took the bands and their slopes at 1362 k-points in r²SCAN, on a mesh that is 3 times as fine near the Fermi level. Our own script then continued each level linearly across its cell of that mesh, found the chemical potential at 300 K, and averaged the number of open channels over the electrons' energies. The bulk's values are calculated likewise, along the same direction. The nominal thickness is that of a layer that holds the conductor's atoms at the bulk's mean volume for an atom. The excess energy is at 0 K, over as much of the bulk crystal as its atoms make. 1 fΩ m² is 10⁻¹⁵ Ω m², and one quantum is 77.5 µS.", "structure_found_by": "It's a flat cut through the crystal. It keeps r²SCAN's bulk lattice along its plane, in the shortest repeat. PBEsol relaxed all its atoms, both as cut and from a shaken start with no symmetry. The shaken one ended no lower, to within 5 meV, so r²SCAN then relaxed the other. Longer repeats and other packings weren't searched, so it needn't be the lowest form, and a real film might reconstruct or break up. r²SCAN's relaxation has 0.1 eV of smearing, and k-points that span 40 Å or more. With those it also tried a start with parallel moments and one with mixed signs. No moment of 0.1 μB stayed that lowers the cell by 3 meV, so the final runs start with no spin.", "tests": "Our sums gave free electrons' exact conductance within 1% in one, two and three dimensions, but they can miscount at a node or a small gap, usually upwards, unless the mesh there is very fine. Several metals' bulk conductances are within about 1% of those that a second code, our DFT code, gave by another method, and CoSi's and CuAl2's within 3%. A finer mesh moved most tested bulks' by at most about 1%. In seven films, of Cu, Ru, Mo, NiAl, MoP, CoSi and NbAs, a cutoff of 600 eV, 5 Å more vacuum, denser k-points or a finer mesh for the bands moved r²SCAN's conductance by at most 1.1%, its excess energy by 0.4% and its work function by 0.03 eV (0.7%). ", "lab_check": "The conductance hasn't been checked against measurements. The work functions missed our check, on 24 clean faces of ten elements, in films of 1.5 nm or more, against Derry, Kern and Worth's recommended values (as arXiv:1902.07811 quotes them). On average r²SCAN's were 0.28 eV (5.9%) off, PBEsol's 0.20 eV (4.2%) and RPBE's 0.41 eV (8.7%), mostly too low, where our mark was 5%. Their changes between faces were 38 to 43% off, against a mark of 35%, though about 89% had the right sign.", "results": {"r²SCAN": {"ballistic_conductance_along": {"[11-20]": {"in_quanta_of_2e2_over_h_per_nm_of_width": 33.3, "per_area_of_the_cross_section_per_fOhm_m2": 1.51, "the_bulk's_per_fOhm_m2": 1.46, "over_the_bulk's": 1.04, "quanta_with_the_chemical_potential_shifted_by_eV": {"-0.2": 34.2, "-0.1": 33.4, "+0.1": 34.1, "+0.2": 35.2}, "conductivity_over_the_bulk's_if_all_states_had_one_lifetime": 0.891}, "[1-100]": {"in_quanta_of_2e2_over_h_per_nm_of_width": 32.8, "per_area_of_the_cross_section_per_fOhm_m2": 1.49, "the_bulk's_per_fOhm_m2": 1.41, "over_the_bulk's": 1.06, "quanta_with_the_chemical_potential_shifted_by_eV": {"-0.2": 34.1, "-0.1": 33.3, "+0.1": 33.4, "+0.2": 34.2}, "conductivity_over_the_bulk's_if_all_states_had_one_lifetime": 0.891}}, "density_of_states_at_the_chemical_potential_per_eV_and_atom_of_the_conductor": 0.931, "the_bulk's_density_of_states": 0.771, "work_function_eV": 4.99, "excess_energy_eV_per_atom": 0.281, "excess_energy_per_nominal_surface_J_m2": 2.84}, "PBEsol": {"lengths_scaled_by": 0.9942, "ballistic_conductance_along": {"[11-20]": {"in_quanta_of_2e2_over_h_per_nm_of_width": 33.7, "per_area_of_the_cross_section_per_fOhm_m2": 1.54, "the_bulk's_per_fOhm_m2": 1.47, "over_the_bulk's": 1.05, "quanta_with_the_chemical_potential_shifted_by_eV": {"-0.2": 34.5, "-0.1": 33.8, "+0.1": 34.5, "+0.2": 35.3}, "conductivity_over_the_bulk's_if_all_states_had_one_lifetime": 0.904}, "[1-100]": {"in_quanta_of_2e2_over_h_per_nm_of_width": 33.3, "per_area_of_the_cross_section_per_fOhm_m2": 1.52, "the_bulk's_per_fOhm_m2": 1.42, "over_the_bulk's": 1.07, "quanta_with_the_chemical_potential_shifted_by_eV": {"-0.2": 34.5, "-0.1": 33.7, "+0.1": 33.7, "+0.2": 34.3}, "conductivity_over_the_bulk's_if_all_states_had_one_lifetime": 0.904}}, "density_of_states_at_the_chemical_potential_per_eV_and_atom_of_the_conductor": 0.953, "the_bulk's_density_of_states": 0.777, "work_function_eV": 5.12, "excess_energy_eV_per_atom": 0.298, "excess_energy_per_nominal_surface_J_m2": 3.04}, "RPBE": {"lengths_scaled_by": 1.0099, "ballistic_conductance_along": {"[11-20]": {"in_quanta_of_2e2_over_h_per_nm_of_width": 33.2, "per_area_of_the_cross_section_per_fOhm_m2": 1.49, "the_bulk's_per_fOhm_m2": 1.43, "over_the_bulk's": 1.04, "quanta_with_the_chemical_potential_shifted_by_eV": {"-0.2": 33.9, "-0.1": 33.4, "+0.1": 34.0, "+0.2": 35.4}, "conductivity_over_the_bulk's_if_all_states_had_one_lifetime": 0.893}, "[1-100]": {"in_quanta_of_2e2_over_h_per_nm_of_width": 32.7, "per_area_of_the_cross_section_per_fOhm_m2": 1.47, "the_bulk's_per_fOhm_m2": 1.38, "over_the_bulk's": 1.06, "quanta_with_the_chemical_potential_shifted_by_eV": {"-0.2": 33.8, "-0.1": 33.3, "+0.1": 33.2, "+0.2": 34.3}, "conductivity_over_the_bulk's_if_all_states_had_one_lifetime": 0.893}}, "density_of_states_at_the_chemical_potential_per_eV_and_atom_of_the_conductor": 1.02, "the_bulk's_density_of_states": 0.845, "work_function_eV": 4.79, "excess_energy_eV_per_atom": 0.244, "excess_energy_per_nominal_surface_J_m2": 2.41}, "PBEsol+SOC": {"lengths_scaled_by": 0.9942, "ballistic_conductance_along": {"[11-20]": {"in_quanta_of_2e2_over_h_per_nm_of_width": 33.5, "per_area_of_the_cross_section_per_fOhm_m2": 1.53, "the_bulk's_per_fOhm_m2": 1.46, "over_the_bulk's": 1.05, "quanta_with_the_chemical_potential_shifted_by_eV": {"-0.2": 34.4, "-0.1": 33.6, "+0.1": 34.3, "+0.2": 35.0}, "conductivity_over_the_bulk's_if_all_states_had_one_lifetime": 0.902}, "[1-100]": {"in_quanta_of_2e2_over_h_per_nm_of_width": 33.1, "per_area_of_the_cross_section_per_fOhm_m2": 1.51, "the_bulk's_per_fOhm_m2": 1.41, "over_the_bulk's": 1.07, "quanta_with_the_chemical_potential_shifted_by_eV": {"-0.2": 34.3, "-0.1": 33.6, "+0.1": 33.6, "+0.2": 34.0}, "conductivity_over_the_bulk's_if_all_states_had_one_lifetime": 0.902}}, "density_of_states_at_the_chemical_potential_per_eV_and_atom_of_the_conductor": 0.954, "the_bulk's_density_of_states": 0.78}}, "agreement_on_the_conductance_per_area": {"[11-20]": {"range_across_methods_as_percent_of_their_mean": 3, "it_is": "above the bulk's in every method"}, "[1-100]": {"range_across_methods_as_percent_of_their_mean": 3, "it_is": "above the bulk's in every method"}}, "inside_the_film": {"about": "In r²SCAN. The shares of the conductance along [11-20] weigh each state by its projections on the atoms' spheres, which favour d orbitals.", "layers": 8, "spacings_of_the_top_layers_in_the_bulk_and_here_A": [[2.132, 2.05], [2.132, 2.139], [2.132, 2.136]], "percent_of_the_conductance_by_layer_from_the_top": [["Ru", 16.4], ["Ru", 10.9], ["Ru", 11.1], ["Ru", 11.6], ["Ru", 11.6], ["Ru", 11.1], ["Ru", 10.9], ["Ru", 16.4]]}, "structure_in_r²SCAN": {"repeat_A": [[2.7086, 0.0, 0.0], [1.3543, 2.3458, 0.0]], "currents'_directions": {"[11-20]": [1.0, 0.0, 0.0], "[1-100]": [0.0, -1.0, 0.0]}, "atoms_A": [["Ru", 2.709, 1.564, 7.556], ["Ru", 1.354, 0.782, 9.606], ["Ru", 2.709, 1.564, 11.746], ["Ru", 1.354, 0.782, 13.882], ["Ru", 2.709, 1.564, 16.018], ["Ru", 1.354, 0.782, 18.154], ["Ru", 2.709, 1.564, 20.294], ["Ru", 1.354, 0.782, 22.344]]}, "run_times": ["r²SCAN relaxation of a bulk crystal, in VASP, 2 runs (2 atoms): 24 to 67 s each on 16 vCPUs (AMD EPYC).", "r²SCAN bands of a bulk crystal, in VASP (2 atoms): 178 s on 16 vCPUs (AMD EPYC).", "PBEsol relaxation of a bulk crystal, in VASP, 2 runs (2 atoms): 9 to 29 s each on 16 vCPUs (AMD EPYC).", "PBEsol bands of a bulk crystal, in VASP (2 atoms): 74 s on 16 vCPUs (AMD EPYC).", "RPBE relaxation of a bulk crystal, in VASP, 2 runs (2 atoms): 18 to 44 s each on 16 vCPUs (AMD EPYC, Intel Xeon).", "RPBE bands of a bulk crystal, in VASP (2 atoms): 67 s on 16 vCPUs (AMD EPYC).", "PBEsol bands with spin–orbit coupling of a bulk crystal, in VASP (2 atoms): 340 s on 16 vCPUs (AMD EPYC).", "PBEsol relaxation of a film, in VASP, 2 runs (8 atoms): 135 to 567 s each on 16 vCPUs (AMD EPYC).", "r²SCAN relaxation of a film, in VASP (8 atoms): 361 s on 16 vCPUs (AMD EPYC).", "r²SCAN single point of a film, in VASP, 2 runs (8 atoms): 377 to 447 s each on 16 vCPUs (AMD EPYC).", "r²SCAN bands of a film, in VASP (8 atoms): 2,559 s on 16 vCPUs (AMD EPYC).", "r²SCAN single point of a bulk crystal, in VASP (2 atoms): 41 s on 16 vCPUs (AMD EPYC).", "PBEsol bands of a film, in VASP (8 atoms): 2,068 s on 16 vCPUs (AMD EPYC).", "PBEsol single point of a bulk crystal, in VASP (2 atoms): 17 s on 16 vCPUs (AMD EPYC).", "RPBE bands of a film, in VASP (8 atoms): 1,795 s on 16 vCPUs (AMD EPYC).", "RPBE single point of a bulk crystal, in VASP (2 atoms): 25 s on 16 vCPUs (Intel Xeon).", "PBEsol bands with spin–orbit coupling of a film, in VASP (8 atoms): 6,511 s on 16 vCPUs (AMD EPYC)."]}